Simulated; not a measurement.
{"formula": "NiPtZnAl", "space_group": "P4mm", "property": "plasma frequency and Fermi velocity", "method": {"name": "r²SCAN", "program": "The DFT code and BoltzTraP2 26.3.1", "known_error": "In our tests on 28 metals, its plasma frequencies missed the measured ones by 13% in the median and were mostly too high, most of all in the magnets Fe and FeSn, at 1.7 and 2.6 times the measured."}, "notes": ["BoltzTraP2 interpolated the bands from 2256 irreducible k-points. The sums over the Fermi surface are at 300 K, without spin–orbit coupling. The plasma frequency is Drude's, unscreened. All electrons are taken to have one mean free path λ, which isn't calculated. Correlations that make electrons heavier are left out."], "values": {"plasma_frequency_eV": 6.0, "rms_fermi_velocity_1e5_m_per_s": 6.72, "resistivity_times_mean_free_path_1e-16_ohm_m2": 10.5, "lowest_plasma_frequency_eV": 5.3, "highest_plasma_frequency_eV": 7.19, "resistivity_times_mean_free_path_along_best_axis_1e-16_ohm_m2": 8.47, "resistivity_times_mean_free_path_along_worst_axis_1e-16_ohm_m2": 12.0}, "structure": {"cell": {"a": 2.858, "c": 6.347}, "sites": [["Ni", "1a", 0, 0, 0], ["Pt", "1a", 0, 0, 0.4813], ["Zn", "1b", 0.5, 0.5, 0.7653], ["Al", "1b", 0.5, 0.5, 0.221]], "relaxed_in": "r²SCAN", "starting_structure": "a calculated one from the Alexandria database"}, "ground_state": {"method": "r²SCAN", "program": "dft", "energy_above_hull_meV_per_atom": 35, "magnetic_order": "none"}, "notes_on_the_results": {"notes": ["The plasma frequency is 5.30 eV in the ab plane and 7.19 along c, with a root mean square of 6.00. On their own k-mesh, these sums have 0.40 states per eV and atom at the Fermi level.", "The resistivity times λ is 12.0 × 10⁻¹⁶ Ω m² in the ab plane and 8.47 along c, with a harmonic mean of 10.5."]}, "run_times": {"this_property": ["r²SCAN single point with band energies, 6 runs (4 atoms, 784 k-points): from 15 s (bands at 135 k-points) to 26 s (bands at 846 k-points) on 4 vCPUs (Intel Xeon), summing to 2.0 min.", "r²SCAN single point with band energies (4 atoms, 784 k-points, bands at 2,256 k-points): 8 s on 16 vCPUs (AMD EPYC).", "BoltzTraP2, band interpolation and Boltzmann transport, 4 runs (4 atoms, 5 bands): from 9 s (135 irreducible k-points) to 49 s (2,256 irreducible k-points) on 4 vCPUs (AMD EPYC), summing to 83 s.", "Together these used 16 vCPU-minutes."]}}